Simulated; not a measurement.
{"formula": "SiP2O7", "space_group": "Pa-3", "property": "the phonon spectrum, its stability, and the vibrational entropy and zero-point energy", "method": {"name": "harmonic phonons, starting from the crystal as relaxed in r²SCAN", "program": "dft", "settings": {"functional": "r2SCAN"}, "run_in": "r²SCAN", "as_run": ["Harmonic phonons with r²SCAN, by frozen waves at 4 distinct wavevectors, interpolated by phonopy from a superlattice that is at least 15 Å across. The LO–TO splitting is from Born charges and ε∞ found by perturbation theory with r²SCAN."], "by_quantity": ["highest phonon at Γ without LO–TO splitting: r²SCAN, harmonic"], "in_general": "Force constants come from frozen waves, after relaxing the crystal again if the functional is another, and the LO–TO splitting from Born charges. Anharmonicity is left out, so a structure that heat keeps stable can have imaginary modes. Soft modes depend strongly on the cell, and therefore on the functional. Nine in ten simple crystals' entropies lie within 6% of measured ones (76 tests; CRC Handbook; Robie and Hemingway, 1995). The DFT code gives the forces and Born charges. Our own scripts find the force constants and frequencies at the calculated wavevectors. phonopy interpolates between them, and the scripts sum over its modes.", "caveats": ["This is the small average cell, with straight P–O–P links. The real cubic crystal has a cell 27 times as large, in which most are bent."]}, "notes": ["Harmonic phonons with r²SCAN, by frozen waves at 4 distinct wavevectors, interpolated by phonopy from a superlattice that is at least 15 Å across. The LO–TO splitting is from Born charges and ε∞ found by perturbation theory with r²SCAN.", "Dispersion: the lowest and highest modes' frequencies in cm⁻¹ along three lines from Γ, in the reciprocal axes of the conventional cell, up to the wave that doubles the primitive cell. A point with * is interpolated. At ζ = 0 the modes have the field of a long wave along that line."], "caution": "Some of these results are doubtful; see the notes after them.", "values": {"has_no_imaginary_phonon_by_r²SCAN": false, "lowest_optical_phonon_at_Γ_(negative_if_imaginary)_by_r²SCAN_in_cm⁻¹": 96, "highest_phonon_at_Γ_without_the_LO_shift_by_r²SCAN_in_cm⁻¹": 1362, "lowest_phonon_among_the_waves_that_double_the_cell_(negative_if_imaginary)_by_r²SCAN_in_cm⁻¹": -80, "most_imaginary_phonon_(negative_or_0_if_there_is_none)_by_r²SCAN_in_cm⁻¹": -80, "top_of_the_phonon_spectrum_by_r²SCAN_in_cm⁻¹": 1365, "mean_phonon_frequency_by_r²SCAN_in_cm⁻¹": null, "ratio_of_the_lowest_phonon_gap's_upper_edge_to_its_lower_(1_if_there_is_no_gap)_by_r²SCAN": null, "zero-point_energy_by_r²SCAN_in_meV_per_atom": null, "vibrational_entropy_at_298_K_by_r²SCAN_in_J/(K·mol_of_atoms)": null, "harmonic_heat_capacity_at_298_K_by_r²SCAN_in_J/(K·mol_of_atoms)": null}, "structure": {"cell": {"a": 7.66}, "sites": [["Si", "4a", 0, 0, 0], ["P", "8c", 0.3805, 0.3805, 0.3805], ["O", "4b", 0.5, 0.5, 0.5], ["O", "24d", 0.0612, 0.6943, 0.3971]], "relaxed_in": "r²SCAN", "starting_structure": "a calculated one from the Materials Project"}, "notes_on_the_results": {"notes": ["Stability: there are imaginary modes at 3 of the 4 wavevectors that were calculated. The lowest mode is 80i cm⁻¹ at R. It has 91% of its kinetic energy on O. O moves furthest. So the crystal would distort at 0 K, unless zero-point motion prevents it. Heat can make such a structure stable, which harmonic phonons can't show.", "At Γ the optical modes are at 96 (×3), 97 (×2), 110, 116 (×3), 141 (×3), 186, 208 (×3), 229 (×3), 240 (×2), 250, 253 (×2), 270 (×3), 272 (×3), 330 (×3), 371 (×3), 376 (×3), 386 (×3), 390, 401 (×2), 404 (×2), 411 (×3), 434 (×3), 439 (×2), 441 (×3), 442 (×3), 442, 448 (×3), 551 (×2), 570 (×3), 581 (×3), 613, 634 (×3), 658 (×3), 671 (×2), 690 (×3), 704, 723 (×3), 1050, 1051 (×3), 1144 (×2), 1147 (×3), 1194 (×3), 1201 (×3), 1203 (×3), 1207, 1207 (×2), 1221 (×3), 1259 and 1362 (×3) cm⁻¹. That is without the field of a longitudinal wave, which raises no mode above the highest. The whole spectrum's top is 1365 cm⁻¹.", "On the zone's boundary, where a wave doubles the cell, the lowest mode at each point is 80i cm⁻¹ at R, 64i cm⁻¹ at M and 58i cm⁻¹ at X.", "The following don't count as values, since they need every mode to be real. With every imaginary mode, which is 2.3% of all, taken as a real one of the same size, the sums over the zone give a mean frequency of 576 cm⁻¹, a zero-point energy of 107.2 meV per atom, and at 298 K an entropy of 13.9 and a heat capacity of 14.7 J/(K·mol of atoms). The lowest gap in the spectrum runs from 593 to 602 cm⁻¹.", "Along (ζ, 0, 0), ζ = 0: 0 (×3), 96 (×3), 97 (×2), 110, 116 (×2), 116, 141 (×2), 142, 186, 208 (×3), 229 (×3), 240 (×2), 250, 253 (×2), 270 (×2), …, 1219, 1221 (×2), 1259, 1348, 1362 (×3); ζ = 1/4*: 52i, 29, 48, 73, 79, 93, 95, 107, 108, 110, 123, 131, 148, 152, 157, …, 1221, 1254, 1350, 1360, 1363 (×2); ζ = 3/8*: 67i, 18i, 49, 64, 68, 95, 99, 114, 116, 117, 125, 140, 142, 143, 170, …, 1230, 1248, 1352, 1358, 1364 (×2); ζ = 1/2: 58i (×2), 47 (×2), 92 (×2), 113 (×2), 120 (×2), 126 (×2), 130 (×2), 176 (×2), 184 (×2), 196 (×2), 222 (×2), 250 (×2), 265 (×2), 270 (×2), 312 (×2), …, 1213 (×2), 1217 (×2), 1240 (×2), 1355 (×2), 1365 (×2).", "Along (ζ, ζ, 0), ζ = 0: as above; ζ = 1/4*: 64i, 34i, 29, 49, 72, 89, 93, 99, 102, 112, 124, 136, 146, 152, 179, …, 1221, 1250, 1352, 1362 (×2), 1364; ζ = 1/3*: 71i, 52i, 49i, 40, 40, 77, 82, 88, 115, 127, 135, 137, 145, 150, 181, …, 1244, 1355, 1361, 1361, 1364; ζ = 1/2: 64i (×4), 53 (×4), 136 (×4), 173 (×4), 196 (×4), 247 (×4), 270 (×4), 303 (×4), 327 (×4), 350 (×4), 359 (×4), 387 (×4), 409 (×4), 426 (×4), 449 (×4), …, 1177 (×4), 1192 (×4), 1211 (×4), 1230 (×4), 1361 (×4).", "Along (ζ, ζ, ζ), ζ = 0: as above; ζ = 1/4*: 46i, 22i (×2), 29, 48 (×2), 73, 97, 111 (×2), 125 (×2), 146 (×2), 183, 203, 203 (×2), 213 (×2), 218, 236 (×2), …, 1226, 1247, 1354, 1362 (×2), 1363; ζ = 1/2: 80i (×4), 101 (×4), 117 (×4), 158 (×4), 189 (×4), 248 (×4), 283 (×4), 287 (×4), 344 (×4), 366 (×4), 372 (×4), 377 (×4), 409 (×4), 412 (×4), 439 (×4), …, 1178 (×4), 1203 (×4), 1211 (×4), 1238 (×4), 1359 (×4)."], "on_the_method": {"caveats": ["Stability: there are imaginary modes at 3 of the 4 wavevectors that were calculated.", "The following don't count as values, since they need every mode to be real. With every imaginary mode, which is 2.3% of all, taken as a real one of the same size, the sums over the zone give a mean frequency of 576 cm⁻¹, a zero-point energy of 107.2 meV per atom, and at 298 K an entropy of 13.9 and a heat capacity of 14.7 J/(K·mol of atoms)."]}}, "run_times": {"this_calculation": ["r²SCAN single point (40 atoms, 32 k-points): 11 s on 4 vCPUs (AMD EPYC).", "r²SCAN single point, 47 runs: from 8 s (40 atoms, 32 k-points) to 84 s (80 atoms, 16 k-points) on 16 vCPUs, summing to 18 min.", "r²SCAN DFPT permittivity and Born charges with their ground state (40 atoms, 3×3×3 k-mesh, 3×3×3 k-mesh for the density and further k-points of its own for the field's response): 14 s on 16 vCPUs (AMD EPYC).", "phonopy, phonon spectrum and thermal properties from given force constants (40 atoms): 6 s on 4 vCPUs (AMD EPYC).", "phonopy, phonon dispersion from given force constants (40 atoms): 2 s on 4 vCPUs (AMD EPYC).", "Together these used 4.9 vCPU-hours."]}}